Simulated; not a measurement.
{"formula": "Ho2CoGa8", "space_group": "P4/mmm", "property": "Bader charges", "method": {"name": "r²SCAN, with Bader's analysis of the density", "program": "our DFT code", "known_error": "In our tests on ten compounds of lanthanides with 4f in the core, our DFT code's charge on the lanthanide was 0.03 to 0.08 e higher than VASP's, and no other element's differed by more."}, "notes": ["Sites are numbered by element in the order of the structure's list, and are given only where an element's atoms differ by 0.05 e or more.", "A Bader charge is not an oxidation state: in a salt it's usually smaller, and in an alloy it also counts how the atoms share the space.", "Our own script averages the atoms' charges, and gives any maximum of the density on a bond between two like atoms of a non-metal or metalloid to those atoms.", "Electrons between the atoms, as in an electride, count as an atom's unless the density has a maximum there.", "The remaining notes are on the crystal's structure and ground state.", "Ho is calculated as trivalent, with its 4f electrons held in the core, so their moment and levels are left out. Its PAW file is pslibrary's, regenerated with an added f projector that was set by agreement with VASP.", "r²SCAN puts the magnetic metals Cr, Fe and Co too low in energy beside many of their compounds, so one that has been made can seem unstable, most of all where that element is among its competing phases."], "values": {"mean_charges_e": {"Ho": 1.37, "Co": -0.56, "Ga": -0.27}, "charges_of_unlike_sites_e": {"Ga1": -0.44, "Ga2": -0.5, "Ga3": -0.07}, "mean_basin_volumes_Å3": {"Ho": 15.6, "Co": 13.9, "Ga": 18.3}}, "structure": {"cell": {"a": 4.185, "c": 10.955}, "sites": [["Ho", "2g", 0, 0, 0.306], ["Co", "1a", 0, 0, 0], ["Ga", "2e", 0, 0.5, 0.5], ["Ga", "2h", 0.5, 0.5, 0.3027], ["Ga", "4i", 0, 0.5, 0.1161]], "relaxed_in": "r²SCAN", "starting_structure": "a calculated one from the Materials Project"}, "ground_state": {"method": "r²SCAN", "program": "our DFT code", "energy_above_hull_meV_per_atom": 9, "magnetic_order_without_4f_moments": "none"}, "run_times": {"this_property": ["Our DFT code, r²SCAN single point with Bader charges (11 atoms, 432 k-points): 49 s on 4 vCPUs (AMD EPYC)."]}}